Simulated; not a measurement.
{"formula": "Ba3YU2O9", "space_group": "Cm", "property": "relaxed structure and formation energy", "method": {"name": "r²SCAN+U (U = 1 eV on uranium)", "program": "dft", "known_error": "On oxides and halides of Ce and uranium in our tests, it missed measured formation enthalpies by 0.04 eV per atom on average."}, "notes": ["A learned potential took the relaxation's first steps, and DFT finished it. No distortion of lower symmetry was looked for, except any that an order of spins or orbitals brings, so the crystal may be unstable against one.", "The values with spin–orbit coupling rest on a further run, with no atom moved and the spins started along c. All the others leave it out.", "The hull is built from a list of measured and predicted phases of these elements, in the same method. Most of those were relaxed by a learned potential and then loosely by DFT, which in a few left the potential's cell as it was.", "The energies of the metals with a U, and of O₂, F₂ and Cl₂, each have a shift that is fitted to measured formation enthalpies.", "A label such as Ba1 counts that element's sites, in the structure's order.", "Our list of phases has no other structure of this formula, so none was compared.", "The moments on uranium are the spins alone, without the orbital moment, which opposes the spin and is usually as large or larger. The real moments on uranium, and their order, may be quite different, or they may vanish.", "Uranium has no stable isotope, so this crystal is radioactive.", "Its gap is called direct or indirect in the zone of the magnetic cell, which is twice as large as the crystal's primitive cell and folds its bands.", "The formation energy isn't corrected for spin–orbit coupling.", "In our tests on UO₂, CeO₂ and CeF₃, the gap in r²SCAN+U was about 1 to 3 eV too narrow (against the measured gaps in Chen and Kaltsoyannis, J. Phys. Chem. C 126, 11426, 2022; Lukens et al., Chemical Science, 2023; and Itoh et al., Journal of Luminescence, 2009).", "With spin–orbit coupling a gap in r²SCAN+U is usually too narrow, so it needn't be nearer the real one than the gap without.", "r²SCAN+U can choose the wrong magnetic order, or give one to a crystal that really has none.", "With a U, an order of the f orbitals can distort a crystal far more than it really does."], "caution": "Some of these results are doubtful; see the notes after them.", "structure": {"cell": {"a": 10.785, "b": 6.196, "c": 7.629, "beta": 90.73}, "sites": [["Ba", "2a", 0, 0, 0], ["Ba", "2a", 0.3265, 0, 0.3496], ["Ba", "2a", 0.6549, 0, 0.6667], ["Y", "2a", 0.0031, 0, 0.5055], ["U", "2a", 0.3313, 0, 0.8377], ["U", "2a", 0.6631, 0, 0.1733], ["O", "2a", 0.1877, 0, 0.6442], ["O", "2a", 0.476, 0, 0.0537], ["O", "2a", 0.8456, 0, 0.3039], ["O", "4b", 0.1018, 0.2575, 0.346], ["O", "4b", 0.2172, 0.2557, 0.9875], ["O", "4b", 0.4381, 0.2473, 0.6898]], "relaxed_in": "r²SCAN+U (U = 1 eV on uranium)", "before_relaxation": {"source": "a calculated one from the Alexandria database", "space_group": "P-3m1", "cell": {"a": 6.256, "c": 7.673}, "sites": [["Ba", "1a", 0, 0, 0], ["Ba", "2d", "1/3", "2/3", 0.3417], ["Y", "1b", 0, 0, 0.5], ["U", "2d", "1/3", "2/3", 0.8314], ["O", "3e", 0.5, 0, 0], ["O", "6i", 0.1701, 0.8299, 0.6698]]}}, "values": {"formation_energy_eV_per_atom": -3.52, "energy_above_hull_meV_per_atom": 29, "band_gap_eV": 1.28, "gap_is_direct": false, "least_direct_gap_eV": 1.29, "density_g_per_cm3": 7.3, "volume_Å3_per_atom": 16.99, "magnetic_order": "antiferromagnetic", "kind_of_order_is_decided_in_this_method": true, "net_moment_μB_per_formula_unit": 0.0, "band_gap_with_spin_orbit_eV": 0.97, "dimensions_of_bonding": 3, "is_polar": true, "nearest_neighbours_Å": {"U–O": 2.11, "Y–O": 2.22, "Ba–O": 2.72}, "neighbours": {"Ba1, Ba2 and Ba3": "12 O at 2.72 to 3.55 Å [distorted BaO₁₂ cuboctahedron]", "Y": "6 O (2 at 2.22, 1 at 2.24 and 3 at 2.28 Å) [YO₆ octahedron, angles 80 to 101°]", "U1": "6 O at 2.13 to 2.32 Å [UO₆ octahedron, angles 86 to 93°]", "U2": "6 O at 2.11 to 2.20 Å [UO₆ octahedron]", "O1": "1 U at 2.13 Å, 1 Y at 2.24 Å and 4 Ba (1 at 2.72, 2 at 3.12 and 1 at 3.41 Å)", "O2": "2 U at 2.20 and 2.25 Å (158° apart) and 3 Ba (1 at 2.79 and 2 at 3.14 Å)", "O3, O4 and O6": "1 U at 2.11 to 2.23 Å, 1 Y at 2.22 to 2.28 Å and 4 Ba at 2.80 to 3.47 Å", "O5": "2 U at 2.16 and 2.32 Å (162° apart) and 4 Ba (2 at 2.83 to 2.95 and 2 at 3.38 to 3.41 Å)"}, "shortest_distances_of_other_pairs_Å": {"Ba–Y": 3.7, "Ba–U": 3.72}, "lowest_mixture_of_other_formulas": [{"formula": "Ba2YUO6", "space_group": "I4/m", "share_of_atoms": 0.667, "formation_energy_eV_per_atom": -3.604, "structure_is_from": "Alexandria"}, {"formula": "BaUO3", "space_group": "Pnma", "share_of_atoms": 0.333, "formation_energy_eV_per_atom": -3.439, "structure_is_from": "the Materials Project"}], "energy_above_that_mixture_meV_per_atom": 29}, "notes_on_the_results": {"notes": ["The lowest orders that were compared lie within 1 meV per magnetic atom of each other, so in this method the crystal would order only below about 10 K, if at all, unless other pairs of spins couple more strongly.", "The crystal's relaxation began in space group P-3m1 with 15 atoms in the primitive cell, and didn't keep that symmetry.", "Through its 12 O, Ba1 shares faces with 6 Ba, 2 Y and 6 U, and corners with 12 Ba. Through their 12 O, Ba2 and Ba3 each share faces with 6 Ba, 3 Y and 5 U, and corners with 12 Ba. Through its 6 O, Y shares faces with 8 Ba, and corners with 6 U. Through its 6 O, each U shares faces with 8 Ba, and corners with 3 Y and 3 U (U–O–U 158 to 162°).", "The formation energy is relative to bcc Ba, hcp Y (ferromagnetic in r²SCAN, unlike the real metal; the moments lower that metal by about 40 meV per Y atom), uranium's fitted energy and O₂'s fitted energy.", "Occupations of the f shells' natural orbitals, out of 1 for each spin, with U = 1 eV on uranium: U1, majority 0.98 × 2, 0.17, 0.13, 0.09, 0.05 × 2 and minority 0.12, 0.10 × 2, 0.05 × 2, 0.03, 0.00; U2, majority 1.00, 0.24 × 2, 0.21, 0.09, 0.08 × 2 and minority 0.19, 0.18, 0.16, 0.08 × 2, 0.07, 0.00. These 5f orbitals are found without spin–orbit coupling, which would mix them, so the real states are combinations of them.", "The electrons with a U may settle in several states, and this is the lowest that a search found in this cell. The orbitals with a U have less symmetry than the starting structure, and the atoms were free to follow."]}, "run_times": {"relaxation_and_ground_state": ["The learned potential PET-OMat, first guess at the structure, which DFT may not use (15 atoms): 6 s on 4 vCPUs (AMD EPYC).", "r²SCAN+U single point, 11 runs: from 33 s (15 atoms, 36 k-points, spin-polarised) to 2.5 min (30 atoms, 12 k-points, spin-polarised, light settings) on 4 vCPUs (Intel Xeon), summing to 16 min.", "r²SCAN+U single point, 13 runs (spin-polarised): from 13 s (30 atoms, 16 k-points, light settings) to 3.1 min (30 atoms, 72 k-points) on 16 vCPUs, summing to 13 min.", "r²SCAN+U search for the lowest filling of the orbitals, 3 runs (spin-polarised, light settings): from 88 s (30 atoms, 8 k-points) to 6.2 min (15 atoms, 18 k-points) on 4 vCPUs (Intel Xeon), summing to 12 min.", "r²SCAN+U relaxation, 2 runs (15 atoms, spin-polarised): 4.2 min (36 k-points, 15 steps) and 12 min (100 k-points, 27 steps) on 16 vCPUs (Intel Xeon).", "r²SCAN+U single point with band energies, 3 runs (30 atoms, spin-polarised): from 70 s (18 k-points, bands at 13 k-points) to 4.2 min (72 k-points, bands at 20 k-points) on 16 vCPUs (Intel Xeon), summing to 9.4 min.", "r²SCAN+U+SOC single point with band energies (30 atoms, 18 k-points, bands at 13 k-points): 13 min on 16 vCPUs (Intel Xeon).", "r²SCAN+U+SOC single point with band energies (30 atoms, 18 k-points, with a search for the band edges over many further k-points): 69 min on 32 vCPUs (Intel Xeon).", "Together these used 53 vCPU-hours."]}}